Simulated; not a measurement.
{"formula": "GaZr2Te4", "space_group": "C2/m", "property": "electric field gradients and quadrupole couplings", "method": {"name": "r²SCAN+rVV10", "program": "dft", "known_error": "In our tests on 74 crystals, 83 quadrupole couplings of various elements lay typically 10% from the measured ones, and within 25% four times in five, though small ones can be far off."}, "notes": ["The gradients are for atoms at rest. Vzz is the tensor's principal value of largest size. A coupling is the size of eQVzz/h, for the isotope's tabulated quadrupole moment Q (Stone, IAEA, INDC(NDS)-0833, 2021). A site's number counts its element's sites in the structure's order.", "Spin–orbit coupling is left out, which can move the gradients at and beside Te. In our tests it moved some heavy elements' by next to nothing, and Bi's in Bi₂Se₃ by over half."], "caution": "Some of these results are doubtful; see the notes after them.", "values": {"sites": {"Ga": {"Vzz_1e21_V_per_m2": -0.73, "asymmetry": 0.18, "Vzz_axis": "at 34° to its shortest bond (to Te)", "isotope": "69Ga", "quadrupole_coupling_size_MHz": 3.01, "highest_NQR_line_MHz": 1.51}, "Zr": {"Vzz_1e21_V_per_m2": -4.01, "asymmetry": 0.01, "isotope": "91Zr", "quadrupole_coupling_size_MHz": 17.0, "highest_NQR_line_MHz": 5.11}, "Te1": {"Vzz_1e21_V_per_m2": 5.98, "asymmetry": 0.45}, "Te2": {"Vzz_1e21_V_per_m2": -6.86, "asymmetry": 0.59}}}, "structure": {"cell": {"a": 16.99, "b": 3.985, "c": 6.904, "beta": 113.48}, "sites": [["Ga", "2a", 0, 0, 0], ["Zr", "4i", 0.2533, 0, 0.26], ["Te", "4i", 0.1326, 0, 0.4673], ["Te", "4i", 0.3631, 0, 0.0273]], "relaxed_in": "r²SCAN+rVV10", "starting_structure": "a calculated one from the Alexandria database"}, "ground_state": {"method": "r²SCAN+rVV10", "program": "dft", "energy_above_hull_meV_per_atom": 108, "magnetic_order": "none"}, "notes_on_the_results": {"notes": ["By Löwdin's projections, Ga's p orbital along the axis of Vzz holds 0.48 electrons, and the two across it 0.43 each on average. These counts move charge from anions to cations, so they compare only between sites with like neighbours, and to about 0.03 electron. In our tests an imbalance of under 0.2 electron followed the gradient poorly.", "At Zr, Te1 and Te2, a coarser mesh of k-points may change the gradient by up to a quarter, or by 0.04 × 10²¹ V/m² where it is small."]}, "run_times": {"this_property": ["r²SCAN+rVV10 single point with electric field gradients, 2 runs (7 atoms): 21 s (972 k-points) and 27 s (2,160 k-points) on 16 vCPUs (AMD EPYC).", "r²SCAN+rVV10 single point (7 atoms, 450 k-points): 13 s on 16 vCPUs (AMD EPYC).", "Together these used 16 vCPU-minutes."]}}